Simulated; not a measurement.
{"formula": "Sc3MgRh2", "space_group": "P4/mmm", "property": "surface energy and work function", "of": {"face": "(1 0 1)", "terminations": ["ScMg, with Sc at 0.91 Å beneath it as cut", "Sc, with Rh at 0.16 Å beneath it as cut"]}, "method": {"name": "r²SCAN on a slab", "program": "dft", "known_error": "In our r²SCAN tests, work functions were 0.2 eV too low on average and up to 0.7 (37 faces of 16 crystals), and five elements' mean surface energies within 21% of measurement; compounds' are untested."}, "notes": ["The surface stress is rough: in our test on one face of a metal, it went from 0.8 to 1.9 N/m with the mesh and the thickness.", "The cut breaks 22.0 Sc–Rh (2.75 to 2.82 Å), 11.0 Sc–Mg (3.19 Å), 11.0 Sc–Sc (3.17 to 3.24 Å), 5.5 Rh–Rh (3.24 Å) and 2.7 Mg–Mg (3.24 Å) bonds per nm², for the two new faces together.", "The slab's two sides differ, so its energy and stress are their means, and any pair of numbers is in the order of the terminations.", "The slab is bare and stoichiometric. A learned potential (PET-OMat) chose its cut and starting positions, from which r²SCAN relaxed it, with its middle held. A reconstruction may have been missed, and no other thickness was tried."], "values": {"mean_surface_energy_J_per_m2": 1.66, "work_function_eV": [3.35, 3.22], "mean_tensile_surface_stress_averaged_over_directions_N_per_m": 0.7, "outer_atoms_move_out_from_slab_middle_A": [{"Sc": -0.14, "Mg": 0.08}, {"Sc": 0.06}]}, "structure": {"cell": {"a": 3.241, "c": 10.76}, "sites": [["Sc", "1a", 0, 0, 0], ["Sc", "2g", 0, 0, 0.2943], ["Mg", "1d", 0.5, 0.5, 0.5], ["Rh", "2h", 0.5, 0.5, 0.1528]], "relaxed_in": "r²SCAN", "starting_structure": "a calculated one, made by putting other elements into a structure from the Materials Project or the Crystallography Open Database and relaxing it with the learned potential PET-OMat", "slab": {"atoms": 30, "thickness_A": 15.5, "surface_cell": {"a": 3.24, "b": 11.24, "gamma": 90.0}}}, "ground_state": {"method": "r²SCAN", "program": "dft", "energy_above_hull_meV_per_atom": 4, "magnetic_order": "none"}, "notes_on_the_results": {"notes": ["Another cut of this face gives 1.67 J/m², as the mean of its two sides.", "Another cut of this face gives 1.7 J/m²."]}, "run_times": {"this_property": ["The learned potential PET-OMat, first guess at the structure, which DFT may not use (6 atoms): 11 s on 4 vCPUs (AMD EPYC).", "The learned potential PET-OMat, screening and relaxations of candidate slabs, 3 runs (at most 112 atoms): from 57 s (1 face) to 5.3 min (14 faces) on 16 vCPUs, summing to 7.6 min.", "r²SCAN relaxation in a fixed cell (6 atoms, 144 k-points, cell with vacuum, 4 steps): 11 s on 4 vCPUs (AMD EPYC 9R45).", "r²SCAN relaxation in a fixed cell, 4 runs (cell with vacuum): from 84 s (30 atoms, 48 k-points, 4 steps) to 11 min (60 atoms, 24 k-points, 6 steps) on 16 vCPUs (Intel Xeon), summing to 18 min.", "r²SCAN single point, 3 runs (6 atoms): from 13 s (289 k-points, cell with vacuum) to 46 s (1,785 k-points) on 4 vCPUs, summing to 74 s.", "r²SCAN single point, 6 runs: from 28 s (12 atoms, 1,080 k-points) to 4.3 min (60 atoms, 51 k-points, cell with vacuum) on 16 vCPUs (Intel Xeon), summing to 13 min.", "Together these used 10 vCPU-hours.", "These runs were for 5 cuts of its faces together."]}}